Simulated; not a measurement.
{"formula": "La3Ga2Si2", "space_group": "C2/m", "property": "electric field gradients and quadrupole couplings", "method": {"name": "r²SCAN", "program": "dft", "known_error": "In our tests on 74 crystals, 83 quadrupole couplings of various elements lay typically 10% from the measured ones, and within 25% four times in five, though small ones can be far off."}, "notes": ["The gradients are for atoms at rest. Vzz is the tensor's principal value of largest size. A coupling is the size of eQVzz/h, for the isotope's tabulated quadrupole moment Q (Stone, IAEA, INDC(NDS)-0833, 2021). A site's number counts its element's sites in the structure's order."], "caution": "Some of these results are doubtful; see the notes after them.", "values": {"sites": {"La1": {"Vzz_1e21_V_per_m2": 4.35, "asymmetry": 0.61, "isotope": "139La", "quadrupole_coupling_size_MHz": 21.6, "highest_NQR_line_MHz": 4.46}, "La2": {"Vzz_1e21_V_per_m2": 11.4, "asymmetry": 0.66, "isotope": "139La", "quadrupole_coupling_size_MHz": 56.9, "highest_NQR_line_MHz": 11.6}, "Ga": {"Vzz_1e21_V_per_m2": -1.67, "asymmetry": 0.82, "Vzz_axis": "along c", "isotope": "69Ga", "quadrupole_coupling_size_MHz": 6.91, "highest_NQR_line_MHz": 3.82}, "Si": {"Vzz_1e21_V_per_m2": -3.26, "asymmetry": 0.76}}}, "structure": {"cell": {"a": 11.351, "b": 4.523, "c": 7.26, "beta": 111.38}, "sites": [["La", "2a", 0, 0, 0], ["La", "4i", 0.1748, 0, 0.602], ["Ga", "4i", 0.2896, 0, 0.0896], ["Si", "4i", 0.4893, 0, 0.6675]], "relaxed_in": "r²SCAN", "starting_structure": "a calculated one from the Alexandria database"}, "ground_state": {"method": "r²SCAN", "program": "dft", "energy_above_hull_meV_per_atom": 48, "magnetic_order": "none"}, "notes_on_the_results": {"notes": ["By Löwdin's projections, Ga's p orbital along the axis of Vzz holds 0.84 electrons, and the two across it 0.74 each on average. These counts move charge from anions to cations, so they compare only between sites with like neighbours, and to about 0.03 electron. In our tests an imbalance of under 0.2 electron followed the gradient poorly.", "At La1, La2 and Si, a coarser mesh of k-points may change the gradient by up to a quarter, or by 0.04 × 10²¹ V/m² where it is small.", "Where the asymmetry is near 1, Vzz's sign and axis say little."]}, "run_times": {"this_property": ["r²SCAN single point with electric field gradients, 2 runs (7 atoms): 15 s (1,152 k-points) and 30 s (2,304 k-points) on 16 vCPUs (AMD EPYC).", "r²SCAN single point (7 atoms, 525 k-points): 13 s on 16 vCPUs (AMD EPYC).", "Together these used 15 vCPU-minutes."]}}